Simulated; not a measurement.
{"step": "CH3CH2CH2CH* → CH3CH2CH2C* + H*", "face": "CsCl-type RuSi(110)", "about": "Part of a network of reactions for the thermal atomic layer deposition of RuSi on itself. The slab was cut from the crystal at rev-vdW-DF2's lattice (a = 2.931 Å), and is 6.3 Å thick, with its lowest 50% of atoms held and Ru and Si outermost. In rev-vdW-DF2 it had the lowest surface energy of 8 endings of 5 low-index faces that aren't polar, each in its smallest cell, at chemical potentials midway between those of the film's equilibria with its two neighbouring solids. In rev-vdW-DF2's tests of this slab with Cl, CO and an adatom, a finer k-mesh than the energies' moved an energy of adsorption by up to 0.03 eV (1.5%), a wider cell (where the site was the same) by 0.02 eV (1.1%), and more held layers by 0.04 eV (2.2%), where the percentages are of those energies' mean size. The film is taken to be this form of the crystal, though it may grow in another, or be amorphous.", "method": "Plane-wave PAW DFT in our DFT code. rev-vdW-DF2 made the structures and vibrations, from starts that learned potentials proposed, and r²SCAN+rVV10, optB88-vdW and RPBE are single points on those structures. optB88-vdW is close kin to rev-vdW-DF2, so their agreement shows little, and RPBE has no dispersion, so it binds large fragments too weakly. A star marks what is adsorbed. Each fragment is alone in its cell on a clean face, where a film that grows is crowded and rough. Energies are electronic, with no zero-point energy unless they say so. The slab is Ru32Si32, with its lowest 32 atoms held, in a cell of 0.97 nm² by 25 Å, with a dipole correction. Its k-mesh is 2×2 shifted for structures and 3×3 for energies, which are extrapolated from a Gaussian smearing of 0.2 eV. Each energy had a search for lower electronic states. rev-vdW-DF2's also tested for a magnet, and the other methods have spin only where it found one. Wavenumbers are with the slab held still, so by the reduced mass the stretch of a bond to one of its atoms is too low, by up to about half where that atom is much the lighter. Reactants and products are each at their lowest found, and apart, from runs that aren't among those timed here. Atoms count as bonded within 1.22 times the sum of their covalent radii plus 0.1 Å, and hollows of different stacking aren't told apart.", "search": "The learned potential PET-MAD began 18 scans and 40 guesses with the bonds half made, and refined the lowest, which it also tried at 24 other places. Another learned potential climbed from 32 copies of the lowest tops. DFT tried 4 of the lowest paths, and a lower one may exist. Moves between sites and conformers are taken to be faster than the step. One calculator jumped between all these structures, which is the likely cause of any warning on its trajectory's energy.", "known_errors": ["Against 15 barriers of small molecules on Ru, Rh, Ir and NiAl, derived from measurements (three are those of functionals that match molecular beams, one of them RPBE), the mean absolute error was 0.41 eV (46% of the mean size) in rev-vdW-DF2, 0.50 (55%) in r²SCAN+rVV10, 0.35 (39%) in optB88-vdW and 0.16 (18%) in RPBE. On average rev-vdW-DF2 put the 7 from the gas 0.56 eV (77%) too low, the 5 splittings on the surface 0.29 eV (31%) too low and the 3 recombinations 0.28 eV (22%) too high. In rev-vdW-DF2, 29 differences between them of over 0.2 eV (0.87 on average) were 58% off, and 86% had the right sign. So rev-vdW-DF2 missed our pass mark (0.2 eV and 25%, with differences under 50% off and 85% right in sign). RPBE met it. Trends between faces are barely tested. No measured case had a halogen, a precursor or a large ligand, or was on Mo or a silicide.", "A random 162 steps were searched again on PET-MAD alone, about three times as hard and from another seed. In rev-vdW-DF2 its top was over 0.1 eV lower (about 14% of a typical barrier) in 24, and that much higher in 11. Only 10 of the lower ones were converged saddles that lead to the products, and those were at most 0.5 eV lower.", "As a test of the program alone, VASP made r²SCAN+rVV10 single points on the same structures for 1099 steps of smaller fragments without spin. Its barriers differed from our DFT code's by a mean 0.004 eV (0.6% of their mean size), and by at most 0.03."], "outcome": "The top is a saddle that was converged on DFT's forces, with a negative curvature along its mode. DFT relaxations from its two sides gave the structures before and after it. Those could stop at 0.05 eV/Å, so either may be a shelf and no true minimum.", "top_above_the_reactants_eV": {"rev-vdW-DF2": 0.17, "r²SCAN+rVV10": 0.22, "optB88-vdW": 0.2, "RPBE": 0.24, "range": "0.07 eV, 34% of their mean size (0.05 eV without RPBE)"}, "reaction_energy_eV": {"rev-vdW-DF2": -0.12, "r²SCAN+rVV10": -0.07, "optB88-vdW": -0.11, "RPBE": -0.13, "range": "0.06 eV, 56% of their mean size (0.05 eV without RPBE)", "signs": "agree"}, "rates": {"about": "By transition-state theory, at kT/h over the highest in free energy of the top and the two sides, with no tunnelling, diffusion or count of equivalent paths. Where two fragments meet, a constant is per site, and is to be multiplied by both coverages. The adsorbate's atoms vibrate harmonically on a rigid slab, with imaginary modes and those under 50 cm⁻¹ raised to that, which understates the entropy of what is loosely bound.", "°C": [200, 300, 400], "forward": {"rev-vdW-DF2_zero_point_change_to_the_top_eV": -0.1, "rev-vdW-DF2_prefactor_over_the_top_at_300_°C_per_s": "7.8e+12", "log10_rate_constant_per_s": {"rev-vdW-DF2": [12.0, 12.3, 12.4], "r²SCAN+rVV10": [11.5, 11.8, 12.0], "optB88-vdW": [11.7, 12.0, 12.2], "RPBE": [11.4, 11.7, 11.9], "range": [0.6, 0.6, 0.5], "range_without_RPBE": [0.5, 0.5, 0.4]}}, "backward": {"rev-vdW-DF2_zero_point_change_to_the_top_eV": 0.0, "rev-vdW-DF2_prefactor_over_the_top_at_300_°C_per_s": "2.8e+12", "log10_rate_constant_per_s": {"rev-vdW-DF2": [9.3, 9.9, 10.3], "r²SCAN+rVV10": [9.4, 10.0, 10.3], "optB88-vdW": [9.1, 9.7, 10.1], "RPBE": [8.5, 9.2, 9.7], "range": [0.9, 0.8, 0.6], "range_without_RPBE": [0.3, 0.3, 0.2]}}}, "in_rev-vdW-DF2": {"apart": {"CH3CH2CH2CH*": "C to 2 Ru and 1 Si; H to 1 Ru", "CH3CH2CH2C*": "C to 2 Ru and 1 Si", "H*": "H to 1 Ru"}, "along_the_path": {"before": {"eV_against_the_top_on_the_structures_mesh": -0.18, "parting_C1–H2_Å": 1.19, "bonded": "C to 2 Ru and 1 Si; H to 1 Ru"}, "top": {"eV_against_the_top_on_the_structures_mesh": 0.0, "parting_C1–H2_Å": 1.57, "bonded": "C to 2 Ru and 1 Si; H to 1 Ru"}, "after": {"eV_against_the_top_on_the_structures_mesh": -0.3, "parting_C1–H2_Å": 2.4, "bonded": "C to 2 Ru and 1 Si; H to 1 Ru"}}, "at_the_top": {"bonds_to_the_slab_Å": {"C1–Si(s)": [1.85], "C1–Ru(s)": [2.13, 2.17], "H2–Ru(s)": [1.65]}, "own_bonds_Å": {"C1–C3": 1.52, "C3–C6": 1.54, "C6–C9": 1.52}, "bader_charge_e": -0.95, "bader_charges_e": {"C1": -1.0, "C3": 0.06, "C6": 0.05, "C9": 0.02}, "work_function_eV": {"clean": 5.14, "with_it": 4.62}, "d_band_centre_of_the_bonded_atoms_when_clean_eV": -1.33, "largest_move_of_a_slab_atom_Å": 0.28, "wavenumbers_cm-1": "692i 22 69 107 156 202 271 323 381 433 560 588 754 834 868 985 1041 1063 1078 1210 1233 1287 1319 1361 1406 1424 1437 1442 1954 2897 2910 2913 2937 2952 2978 3004", "structure_Å": "C1 0.00 0.00 1.17; H2 -0.26 -1.50 1.55; C3 0.26 0.32 2.63; H4 1.26 -0.07 2.90; H5 0.31 1.42 2.74; C6 -0.77 -0.23 3.64; H7 -0.84 -1.33 3.52; H8 -0.36 -0.05 4.65; C9 -2.15 0.40 3.53; H10 -2.64 0.18 2.57; H11 -2.10 1.50 3.61; H12 -2.82 0.04 4.33; Si(s) -1.22 0.81 0.04; Ru(s) -0.03 -1.79 -0.06; Ru(s) 1.61 0.57 -0.11"}}, "run_times": ["a search for a fragment's poses with the learned potential PET-MAD (76 atoms): 286 s on 16 vCPUs (AMD EPYC).", "a search for a step's saddles with the learned potential PET-MAD (76 atoms): 214 s on 16 vCPUs (AMD EPYC).", "rev-vdW-DF2 search for a saddle and its ends in our DFT code, with the learned potential PET-MAD choosing the steps, 2 runs (76 atoms): 201 to 556 s each on 16 vCPUs (AMD EPYC).", "rev-vdW-DF2 relaxation of a slab in our DFT code (64 atoms): 22 s on 16 vCPUs (AMD EPYC).", "rev-vdW-DF2 single point on a slab in our DFT code, with a search for lower electronic states, 3 runs (64 to 76 atoms): 13 to 222 s each on 16 vCPUs (AMD EPYC).", "r²SCAN+rVV10 single point on a slab in our DFT code, with a search for lower electronic states, 2 runs (64 to 76 atoms): 79 to 141 s each on 16 vCPUs (AMD EPYC).", "optB88-vdW single point on a slab in our DFT code, with a search for lower electronic states, 2 runs (64 to 76 atoms): 22 to 57 s each on 16 vCPUs (AMD EPYC).", "RPBE single point on a slab in our DFT code, with a search for lower electronic states, 2 runs (64 to 76 atoms): 19 to 32 s each on 16 vCPUs (AMD EPYC).", "searches for saddles and their ends with a learned potential, and not DFT (76 atoms): 13 s on one shared H100.", "rev-vdW-DF2 force constants of an adsorbate by finite differences in our DFT code, 2 runs (76 atoms): 420 to 422 s each on 16 vCPUs (AMD EPYC)."]}